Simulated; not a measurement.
{"series": "Re in the voids of amorphous Ta–N", "what_changes": "the share of N", "about": "These values are gathered from the members' own records, and the series may have further members that aren't given here. A pair of members is compared in the methods that have both. The methods disagree on it if two put it in opposite orders, each by more than any stated margin, and it's otherwise too close to tell if one is within that margin. Signs are counted likewise. A percentage is null where the mean size is within the margin. Agreement between methods doesn't show that they're right.", "quantities": [{"quantity": "the mean solution energy of an extra atom that was put into a void, against its element, in eV", "methods_and_checks": ["Plane-wave PAW DFT, on paths that a learned potential proposed, in cells of 100 to 120 atoms that learned potentials quenched. The other methods are single points on them, and PBEsol's and RPBE's are scaled to their own volumes. This missed its check. It rests on three loose measurements of Cu's activation energy, with a mark of 25% on average. The last probably includes the energy of solution, and our mean top over the element is 58% under it. We found no value that we could use for amorphous Ta–N, Ta–Si–N, Ti–Si–N, W–N or a carbide. In 32 scored cases in metallic glasses the same barrier was on average 53% off, and too low in all. So these single hops' barriers and rates shouldn't be taken for those of long-range diffusion. No solution energy was checked. Sites differ, so in nitrides and carbides a case's mean solution energy has a standard error of about 0.24 eV (34% of its typical size), and its mean barrier one of 0.23 eV (18%). In other hosts those are 0.16 eV (26%) and 0.18 eV (16%)."], "members": [{"member": "amorphous Ta₄N", "note": "In 1 of 6 places it took a host atom's site. Its record has doubts on 1 of 6 places.", "r²SCAN": -0.43, "PBEsol": -0.3, "RPBE": -0.32}, {"member": "amorphous Ta₂N", "note": "In 1 of 6 places it took a host atom's site. Its record has doubts on 2 of 6 places.", "r²SCAN": 0.63, "PBEsol": 0.45, "RPBE": 0.66}, {"member": "amorphous TaN", "note": "Its record has doubts on 3 of 6 places.", "r²SCAN": 1.47, "PBEsol": 1.11, "RPBE": 1.59}, {"member": "amorphous Ta₄N₅", "note": "Its record has doubts on 2 of 6 places.", "PBEsol": 1.4, "RPBE": 1.71}]}, {"quantity": "the mean barrier of the lowest single hop that was found from where it came to rest, in eV", "methods_and_checks": ["Plane-wave PAW DFT, on paths that a learned potential proposed, in cells of 100 to 120 atoms that learned potentials quenched. The other methods are single points on them, and PBEsol's and RPBE's are scaled to their own volumes. This missed its check. It rests on three loose measurements of Cu's activation energy, with a mark of 25% on average. The last probably includes the energy of solution, and our mean top over the element is 58% under it. We found no value that we could use for amorphous Ta–N, Ta–Si–N, Ti–Si–N, W–N or a carbide. In 32 scored cases in metallic glasses the same barrier was on average 53% off, and too low in all. So these single hops' barriers and rates shouldn't be taken for those of long-range diffusion. No solution energy was checked. Sites differ, so in nitrides and carbides a case's mean solution energy has a standard error of about 0.24 eV (34% of its typical size), and its mean barrier one of 0.23 eV (18%). In other hosts those are 0.16 eV (26%) and 0.18 eV (16%)."], "members": [{"member": "amorphous Ta₄N", "note": "In 1 of 6 places it took a host atom's site. Its record has doubts on 1 of 6 places.", "r²SCAN": 2.43, "PBEsol": 2.39, "RPBE": 2.27}, {"member": "amorphous Ta₂N", "note": "In 1 of 6 places it took a host atom's site. Its record has doubts on 2 of 6 places.", "r²SCAN": 1.97, "PBEsol": 1.98, "RPBE": 1.73}, {"member": "amorphous TaN", "note": "Its record has doubts on 3 of 6 places.", "r²SCAN": 2.05, "PBEsol": 2.0, "RPBE": 1.84}, {"member": "amorphous Ta₄N₅", "note": "Its record has doubts on 2 of 6 places.", "r²SCAN": 1.58, "PBEsol": 1.27, "RPBE": 1.47}], "agreement": {"margin": 0.05, "all methods": {"on_each_member's_sign": {"agree": 4, "disagree": 0}, "on_each_pair's_order": {"agree": 5, "disagree": 0, "too_close_to_tell": 1}}, "PBEsol against r²SCAN": {"on_each_member's_sign": {"agree": 4, "disagree": 0}, "on_each_pair's_order": {"agree": 5, "disagree": 0, "too_close_to_tell": 1}, "mean_difference": -0.0975, "mean_absolute_difference_as_percent_of_the_mean_size": 5.1, "mean_absolute_difference_in_changes_between_members_as_percent_of_their_mean_size": 36.9}, "RPBE against r²SCAN": {"on_each_member's_sign": {"agree": 4, "disagree": 0}, "on_each_pair's_order": {"agree": 6, "disagree": 0}, "mean_difference": -0.18, "mean_absolute_difference_as_percent_of_the_mean_size": 9.0, "mean_absolute_difference_in_changes_between_members_as_percent_of_their_mean_size": 16.7}}}, {"quantity": "the mean energy at that hop's top, against the guest's element, in eV", "methods_and_checks": ["Plane-wave PAW DFT, on paths that a learned potential proposed, in cells of 100 to 120 atoms that learned potentials quenched. The other methods are single points on them, and PBEsol's and RPBE's are scaled to their own volumes. This missed its check. It rests on three loose measurements of Cu's activation energy, with a mark of 25% on average. The last probably includes the energy of solution, and our mean top over the element is 58% under it. We found no value that we could use for amorphous Ta–N, Ta–Si–N, Ti–Si–N, W–N or a carbide. In 32 scored cases in metallic glasses the same barrier was on average 53% off, and too low in all. So these single hops' barriers and rates shouldn't be taken for those of long-range diffusion. No solution energy was checked. Sites differ, so in nitrides and carbides a case's mean solution energy has a standard error of about 0.24 eV (34% of its typical size), and its mean barrier one of 0.23 eV (18%). In other hosts those are 0.16 eV (26%) and 0.18 eV (16%)."], "members": [{"member": "amorphous Ta₄N", "note": "In 1 of 6 places it took a host atom's site. Its record has doubts on 1 of 6 places.", "r²SCAN": 2.0, "PBEsol": 2.09, "RPBE": 1.95}, {"member": "amorphous Ta₂N", "note": "In 1 of 6 places it took a host atom's site. Its record has doubts on 2 of 6 places.", "r²SCAN": 2.6, "PBEsol": 2.43, "RPBE": 2.39}, {"member": "amorphous TaN", "note": "Its record has doubts on 3 of 6 places.", "r²SCAN": 3.52, "PBEsol": 3.1, "RPBE": 3.43}, {"member": "amorphous Ta₄N₅", "note": "Its record has doubts on 2 of 6 places.", "r²SCAN": 3.15, "PBEsol": 2.67, "RPBE": 3.17}], "agreement": {"margin": 0.05, "all methods": {"on_each_member's_sign": {"agree": 4, "disagree": 0}, "on_each_pair's_order": {"agree": 6, "disagree": 0}}, "PBEsol against r²SCAN": {"on_each_member's_sign": {"agree": 4, "disagree": 0}, "on_each_pair's_order": {"agree": 6, "disagree": 0}, "mean_difference": -0.245, "mean_absolute_difference_as_percent_of_the_mean_size": 10.3, "mean_absolute_difference_in_changes_between_members_as_percent_of_their_mean_size": 38.4}, "RPBE against r²SCAN": {"on_each_member's_sign": {"agree": 4, "disagree": 0}, "on_each_pair's_order": {"agree": 6, "disagree": 0}, "mean_difference": -0.0825, "mean_absolute_difference_as_percent_of_the_mean_size": 3.3, "mean_absolute_difference_in_changes_between_members_as_percent_of_their_mean_size": 14.3}}}]}